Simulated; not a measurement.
{"formula": "K2TlCrI6", "space_group": "R-3", "property": "orbital make-up of the electronic states", "method": {"name": "r²SCAN+U+rVV10 (U = 1 eV on Cr), with Löwdin's projections of the states", "program": "our DFT code", "known_error": "In our tests on eleven compounds of Cr to Ni, VASP's U, which acts on other orbitals than our DFT code's, gave the d states 1 to 9 points more of the valence edge, in one made the lowest empty state another band's, and moved the d states' centre up by up to 0.4 eV and the anion's p down by up to 0.6 in the five where those were compared, while another choice of orbitals often changes a share by 10 to 60% of itself."}, "notes": ["Our DFT code projects the states on free atoms' orbitals, made orthogonal by Löwdin's method, and our own script averages over energy, so counts and shares are approximate.", "A shell's centre is the mean energy of the middle 80% of its filled states, over all its element's atoms, and its marks are the means around their 10% and 90% points. Its count includes its share of the bonds, so a formally empty shell has one too.", "Energies are from the valence-band top, and states are counted down to −17 eV. A shell may have gaps between its marks, so its centre is a mean and needn't be a level. Weight in a distant band can pull a mark far out, and the centre too.", "The U lowers the filled states of the shell that it acts on and raises the empty ones, so these figures depend on its size.", "The shares of the highest filled and the lowest empty state are means over any states that are degenerate with them. Those within 0.3 eV can differ, since a flatter band nearby can outweigh that state.", "The rest of the states lies in shells that aren't named, such as most elements' outer s, or in no orbital, as between the atoms. Most metals' empty p shells aren't projected on, so their neighbours' counts and shares take in part of that weight.", "These states are calculated without spin–orbit coupling, which would split I 5p and Tl 6p.", "The remaining notes are on the crystal's structure and ground state.", "In our tests on five chlorides and bromides, the gap in r²SCAN with a U was up to 1.5 eV too narrow.", "With spin–orbit coupling a gap in r²SCAN+U+rVV10 is usually too narrow, so it needn't be nearer the real one than the gap without.", "r²SCAN+U+rVV10 can choose the wrong magnetic order, or give one to a crystal that really has none."], "caution": "The crystal's structure or ground state is in some doubt; see the notes after the results.", "values": {"filled_shells": {"K 3p": {"electrons_per_atom": 6.0, "centre_eV": -13.25, "lower_mark_eV": -13.3, "upper_mark_eV": -13.2}, "Tl 6s": {"electrons_per_atom": 1.9, "centre_eV": -4.13, "lower_mark_eV": -5.3, "upper_mark_eV": -0.4}, "Tl 6p": {"electrons_per_atom": 1.1, "centre_eV": null, "lower_mark_eV": null, "upper_mark_eV": -1.0}, "Cr 3d": {"electrons_per_atom": 4.7, "centre_eV": -2.4, "lower_mark_eV": -3.3, "upper_mark_eV": -1.2}, "I 5p": {"electrons_per_atom": 5.4, "centre_eV": -1.58, "lower_mark_eV": -3.1, "upper_mark_eV": -0.5}}, "shares_within_0.3_eV_of_the_valence_band_top_percent": {"I 5p": 83, "Tl 6s": 13, "Cr 3d": 3, "the rest": 2}, "shares_within_0.3_eV_of_the_conduction_band_bottom_percent": {"Cr 3d": 45, "I 5p": 42, "Tl 6p": 5, "Tl 6s": 2, "the rest": 5}, "shares_of_the_highest_filled_state_percent": {"I 5p": 85, "Tl 6s": 13, "the rest": 2}, "shares_of_the_lowest_empty_state_percent": {"Cr 3d": 49, "I 5p": 39, "Tl 6p": 6, "the rest": 6}}, "structure": {"cell": {"a": 8.563, "c": 19.184}, "sites": [["K", "6c", 0, 0, 0.2654], ["Tl", "3a", 0, 0, 0], ["Cr", "3b", 0, 0, 0.5], ["I", "18f", 0.0469, 0.4297, 0.2489]], "relaxed_in": "r²SCAN+U+rVV10 (U = 1 eV on Cr)", "starting_structure": "a calculated one from the Alexandria database"}, "ground_state": {"method": "r²SCAN+U+rVV10", "program": "our DFT code", "energy_above_hull_meV_per_atom": 59, "magnetic_order": "antiferromagnetic"}, "notes_on_the_results": {"notes": ["Part of Tl 6p lies far down, among the s bands, which pull its lower mark down to −11.9 eV, and can pull its centre too, which comes out at −4.03 eV, so neither is given as a value.", "The highest energy at which K 3p holds most of the states is −13.18 eV, and the next band begins 0.75 eV above that.", "The remaining notes are on the crystal's structure and ground state.", "The crystal's relaxation moved far from the starting structure.", "The crystal's relaxation began in space group R3 with 10 atoms in the primitive cell, and ended within 0.03 Å of the higher symmetry of space group R-3.", "The ground state's band edges weren't searched for again with spin–orbit coupling, so its gap with that may be too wide."]}, "run_times": {"this_property": ["Our DFT code, r²SCAN+U+rVV10 single point with density of states (20 atoms, 48 k-points, 256-point k-mesh for the density of states, spin-polarised): 5.1 min on 16 vCPUs (Intel Xeon)."]}}